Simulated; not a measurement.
{"formula": "SrAl2O4", "space_group": "P6_3", "property": "shifts of the vibrations at Γ with pressure", "method": {"name": "harmonic modes at Γ, from force constants by perturbation theory in r²SCAN, in cells with 2% less and more volume, with the shape and atoms relaxed", "program": "The DFT code, with our own scripts for the modes and their slopes", "known_error": "In our tests on 14 insulators without moments, half of 62 measured slopes, all under 10 cm⁻¹ per GPa, were met within 0.4, and nine in ten within 1.1."}, "notes": ["A Grüneisen parameter is −d ln ν/d ln V, and a slope is that times the frequency over the bulk modulus, both at zero pressure and 0 K.", "Under 50 cm⁻¹ neither a Grüneisen parameter nor a slope counts as a value, since a small error in the forces can change them much.", "In our tests, two codes' Grüneisen parameters differed by up to 0.15 for lines above 170 cm⁻¹, and mostly by up to 0.4 for those from 90 to 150, and none under 90 was compared. For a line near 90 cm⁻¹ that pressure softens fast, they were −5.9 and −4.4.", "Polar modes are taken at their transverse frequencies.", "The remaining notes are on the crystal's structure and ground state.", "A real form can lie above another if it is made at high pressure or temperature. DFT can also misrank two forms, as r²SCAN puts rutile above anatase, and hcp Co above bcc.", "The gap in r²SCAN is typically 20 to 30% too narrow, by our tests."], "caution": "The crystal's structure or ground state is in some doubt; see the notes after the results.", "values": {"highest_mode_slope_cm-1_per_GPa": 4.9, "highest_mode_gruneisen_parameter": 0.46, "least_gruneisen_parameter_of_modes_from_50_cm-1": -1.0, "modes": [{"frequency_cm-1": 46, "symmetry": "B", "allowed_in": "neither Raman nor infrared", "gruneisen_parameter": null, "slope_cm-1_per_GPa": null, "kinetic_energy_and_motion": "O 48%, Sr 46%"}, {"frequency_cm-1": 56, "symmetry": "E2", "allowed_in": "Raman", "gruneisen_parameter": 1.5, "slope_cm-1_per_GPa": 1.0, "kinetic_energy_and_motion": "O 45%, Sr 42%"}, {"frequency_cm-1": 75, "symmetry": "E1", "allowed_in": "Raman and infrared", "gruneisen_parameter": -0.5, "slope_cm-1_per_GPa": -0.5, "kinetic_energy_and_motion": "O 54%, Sr 38%"}, {"frequency_cm-1": 80, "symmetry": "A", "allowed_in": "Raman and infrared", "gruneisen_parameter": -0.4, "slope_cm-1_per_GPa": -0.4, "kinetic_energy_and_motion": "Sr 89%"}, {"frequency_cm-1": 91, "symmetry": "B", "allowed_in": "neither Raman nor infrared", "gruneisen_parameter": 1.9, "slope_cm-1_per_GPa": 2.0, "kinetic_energy_and_motion": "Sr 72%, O 25%"}, {"frequency_cm-1": 94, "symmetry": "E1", "allowed_in": "Raman and infrared", "gruneisen_parameter": -1.0, "slope_cm-1_per_GPa": -1.1, "kinetic_energy_and_motion": "O 47%, Sr 40%"}, {"frequency_cm-1": 95, "symmetry": "E2", "allowed_in": "Raman", "gruneisen_parameter": 0.2, "slope_cm-1_per_GPa": 0.3, "kinetic_energy_and_motion": "Sr 78%"}, {"frequency_cm-1": 100, "symmetry": "E1", "allowed_in": "Raman and infrared", "gruneisen_parameter": 1.4, "slope_cm-1_per_GPa": 1.6, "kinetic_energy_and_motion": "Sr 60%, O 32%"}, {"frequency_cm-1": 104, "symmetry": "E2", "allowed_in": "Raman", "gruneisen_parameter": 1.6, "slope_cm-1_per_GPa": 1.9, "kinetic_energy_and_motion": "Sr 75%, O 18%"}, {"frequency_cm-1": 107, "symmetry": "A", "allowed_in": "Raman and infrared", "gruneisen_parameter": 2.4, "slope_cm-1_per_GPa": 2.9, "kinetic_energy_and_motion": "Sr 80%"}, {"frequency_cm-1": 123, "symmetry": "E1", "allowed_in": "Raman and infrared", "gruneisen_parameter": 1.0, "slope_cm-1_per_GPa": 1.4, "kinetic_energy_and_motion": "Sr 54%, O 39%"}, {"frequency_cm-1": 125, "symmetry": "E2", "allowed_in": "Raman", "gruneisen_parameter": 0.7, "slope_cm-1_per_GPa": 0.9, "kinetic_energy_and_motion": "Sr 50%, O 36%"}, {"frequency_cm-1": 132, "symmetry": "B", "allowed_in": "neither Raman nor infrared", "gruneisen_parameter": 2.3, "slope_cm-1_per_GPa": 3.4, "kinetic_energy_and_motion": "Sr 71%, O 21%"}, {"frequency_cm-1": 147, "symmetry": "E2", "allowed_in": "Raman", "gruneisen_parameter": 0.8, "slope_cm-1_per_GPa": 1.4, "kinetic_energy_and_motion": "O 59%, Al 21%, Sr 20%"}, {"frequency_cm-1": 151, "symmetry": "A", "allowed_in": "Raman and infrared", "gruneisen_parameter": 3.0, "slope_cm-1_per_GPa": 5.2, "kinetic_energy_and_motion": "Sr 73%, O 17%"}, {"frequency_cm-1": 154, "symmetry": "B", "allowed_in": "neither Raman nor infrared", "gruneisen_parameter": 1.1, "slope_cm-1_per_GPa": 2.0, "kinetic_energy_and_motion": "Sr 74%, O 22%"}, {"frequency_cm-1": 172, "symmetry": "A", "allowed_in": "Raman and infrared", "gruneisen_parameter": 0.53, "slope_cm-1_per_GPa": 1.1, "kinetic_energy_and_motion": "O 70%, Al 25%"}, {"frequency_cm-1": 189, "symmetry": "E1", "allowed_in": "Raman and infrared", "gruneisen_parameter": 0.98, "slope_cm-1_per_GPa": 2.1, "kinetic_energy_and_motion": "O 51%, Al 26%, Sr 23%"}, {"frequency_cm-1": 198, "symmetry": "B", "allowed_in": "neither Raman nor infrared", "gruneisen_parameter": -0.26, "slope_cm-1_per_GPa": -0.6, "kinetic_energy_and_motion": "O 57%, Sr 24%, Al 19%"}, {"frequency_cm-1": 200, "symmetry": "E2", "allowed_in": "Raman", "gruneisen_parameter": 0.75, "slope_cm-1_per_GPa": 1.7, "kinetic_energy_and_motion": "O 69%, Al 22%"}, {"frequency_cm-1": 205, "symmetry": "A", "allowed_in": "Raman and infrared", "gruneisen_parameter": 0.3, "slope_cm-1_per_GPa": 0.7, "kinetic_energy_and_motion": "O 67%, Al 31%"}, {"frequency_cm-1": 214, "symmetry": "B", "allowed_in": "neither Raman nor infrared", "gruneisen_parameter": -0.1, "slope_cm-1_per_GPa": -0.2, "kinetic_energy_and_motion": "O 51%, Al 47%"}, {"frequency_cm-1": 215, "symmetry": "E1", "allowed_in": "Raman and infrared", "gruneisen_parameter": 1.53, "slope_cm-1_per_GPa": 3.8, "kinetic_energy_and_motion": "O 56%, Sr 26%, Al 19%"}, {"frequency_cm-1": 217, "symmetry": "A", "allowed_in": "Raman and infrared", "gruneisen_parameter": -0.39, "slope_cm-1_per_GPa": -1.0, "kinetic_energy_and_motion": "O 67%, Al 30%"}, {"frequency_cm-1": 234, "symmetry": "E2", "allowed_in": "Raman", "gruneisen_parameter": 0.43, "slope_cm-1_per_GPa": 1.1, "kinetic_energy_and_motion": "O 66%, Al 33%"}, {"frequency_cm-1": 249, "symmetry": "B", "allowed_in": "neither Raman nor infrared", "gruneisen_parameter": 0.7, "slope_cm-1_per_GPa": 2.0, "kinetic_energy_and_motion": "O 74%, Al 24%"}, {"frequency_cm-1": 253, "symmetry": "E1", "allowed_in": "Raman and infrared", "gruneisen_parameter": 0.73, "slope_cm-1_per_GPa": 2.1, "kinetic_energy_and_motion": "O 61%, Al 32%"}, {"frequency_cm-1": 255, "symmetry": "E2", "allowed_in": "Raman", "gruneisen_parameter": 0.67, "slope_cm-1_per_GPa": 2.0, "kinetic_energy_and_motion": "O 69%, Al 27%"}, {"frequency_cm-1": 272, "symmetry": "A", "allowed_in": "Raman and infrared", "gruneisen_parameter": 1.15, "slope_cm-1_per_GPa": 3.6, "kinetic_energy_and_motion": "O 83%, Al 17%"}, {"frequency_cm-1": 282, "symmetry": "B", "allowed_in": "neither Raman nor infrared", "gruneisen_parameter": -0.09, "slope_cm-1_per_GPa": -0.3, "kinetic_energy_and_motion": "O 52%, Al 46%"}, {"frequency_cm-1": 288, "symmetry": "E2", "allowed_in": "Raman", "gruneisen_parameter": 0.82, "slope_cm-1_per_GPa": 2.7, "kinetic_energy_and_motion": "O 64%, Al 25%"}, {"frequency_cm-1": 295, "symmetry": "B", "allowed_in": "neither Raman nor infrared", "gruneisen_parameter": -0.14, "slope_cm-1_per_GPa": -0.5, "kinetic_energy_and_motion": "Al 62%, O 35%"}, {"frequency_cm-1": 295, "symmetry": "A", "allowed_in": "Raman and infrared", "gruneisen_parameter": -0.08, "slope_cm-1_per_GPa": -0.3, "kinetic_energy_and_motion": "O 60%, Al 39%"}, {"frequency_cm-1": 300, "symmetry": "E1", "allowed_in": "Raman and infrared", "gruneisen_parameter": 0.58, "slope_cm-1_per_GPa": 2.0, "kinetic_energy_and_motion": "O 69%, Al 29%"}, {"frequency_cm-1": 303, "symmetry": "E2", "allowed_in": "Raman", "gruneisen_parameter": 0.63, "slope_cm-1_per_GPa": 2.2, "kinetic_energy_and_motion": "O 68%, Al 24%"}, {"frequency_cm-1": 346, "symmetry": "B", "allowed_in": "neither Raman nor infrared", "gruneisen_parameter": 0.99, "slope_cm-1_per_GPa": 4.0, "kinetic_energy_and_motion": "O 63%, Al 37%"}, {"frequency_cm-1": 349, "symmetry": "A", "allowed_in": "Raman and infrared", "gruneisen_parameter": 0.47, "slope_cm-1_per_GPa": 1.9, "kinetic_energy_and_motion": "O 68%, Al 31%"}, {"frequency_cm-1": 353, "symmetry": "E1", "allowed_in": "Raman and infrared", "gruneisen_parameter": 0.32, "slope_cm-1_per_GPa": 1.3, "kinetic_energy_and_motion": "O 76%, Al 22%"}, {"frequency_cm-1": 371, "symmetry": "B", "allowed_in": "neither Raman nor infrared", "gruneisen_parameter": 0.7, "slope_cm-1_per_GPa": 3.0, "kinetic_energy_and_motion": "O 65%, Al 33%"}, {"frequency_cm-1": 376, "symmetry": "E2", "allowed_in": "Raman", "gruneisen_parameter": -0.02, "slope_cm-1_per_GPa": -0.1, "kinetic_energy_and_motion": "O 69%, Al 31%"}, {"frequency_cm-1": 385, "symmetry": "A", "allowed_in": "Raman and infrared", "gruneisen_parameter": 0.81, "slope_cm-1_per_GPa": 3.6, "kinetic_energy_and_motion": "O 74%, Al 25%"}, {"frequency_cm-1": 389, "symmetry": "B", "allowed_in": "neither Raman nor infrared", "gruneisen_parameter": 0.41, "slope_cm-1_per_GPa": 1.8, "kinetic_energy_and_motion": "O 89%"}, {"frequency_cm-1": 396, "symmetry": "E1", "allowed_in": "Raman and infrared", "gruneisen_parameter": 0.77, "slope_cm-1_per_GPa": 3.5, "kinetic_energy_and_motion": "O 81%, Al 16%"}, {"frequency_cm-1": 412, "symmetry": "E2", "allowed_in": "Raman", "gruneisen_parameter": 0.53, "slope_cm-1_per_GPa": 2.5, "kinetic_energy_and_motion": "O 66%, Al 32%"}, {"frequency_cm-1": 418, "symmetry": "E1", "allowed_in": "Raman and infrared", "gruneisen_parameter": 0.38, "slope_cm-1_per_GPa": 1.8, "kinetic_energy_and_motion": "O 66%, Al 33%"}, {"frequency_cm-1": 420, "symmetry": "A", "allowed_in": "Raman and infrared", "gruneisen_parameter": 0.13, "slope_cm-1_per_GPa": 0.6, "kinetic_energy_and_motion": "O 59%, Al 41%"}, {"frequency_cm-1": 434, "symmetry": "B", "allowed_in": "neither Raman nor infrared", "gruneisen_parameter": 0.81, "slope_cm-1_per_GPa": 4.0, "kinetic_energy_and_motion": "O 84%, Al 16%"}, {"frequency_cm-1": 436, "symmetry": "E1", "allowed_in": "Raman and infrared", "gruneisen_parameter": 0.32, "slope_cm-1_per_GPa": 1.6, "kinetic_energy_and_motion": "O 55%, Al 44%"}, {"frequency_cm-1": 439, "symmetry": "E2", "allowed_in": "Raman", "gruneisen_parameter": 0.54, "slope_cm-1_per_GPa": 2.7, "kinetic_energy_and_motion": "O 71%, Al 28%"}, {"frequency_cm-1": 442, "symmetry": "A", "allowed_in": "Raman and infrared", "gruneisen_parameter": 0.61, "slope_cm-1_per_GPa": 3.1, "kinetic_energy_and_motion": "O 67%, Al 33%"}, {"frequency_cm-1": 471, "symmetry": "A", "allowed_in": "Raman and infrared", "gruneisen_parameter": 1.31, "slope_cm-1_per_GPa": 7.1, "kinetic_energy_and_motion": "O 93%"}, {"frequency_cm-1": 501, "symmetry": "B", "allowed_in": "neither Raman nor infrared", "gruneisen_parameter": 1.12, "slope_cm-1_per_GPa": 6.4, "kinetic_energy_and_motion": "O 84%, Al 16%"}, {"frequency_cm-1": 509, "symmetry": "E1", "allowed_in": "Raman and infrared", "gruneisen_parameter": 0.9, "slope_cm-1_per_GPa": 5.3, "kinetic_energy_and_motion": "O 57%, Al 43%"}, {"frequency_cm-1": 512, "symmetry": "E2", "allowed_in": "Raman", "gruneisen_parameter": 0.83, "slope_cm-1_per_GPa": 4.9, "kinetic_energy_and_motion": "O 64%, Al 36%"}, {"frequency_cm-1": 562, "symmetry": "E1", "allowed_in": "Raman and infrared", "gruneisen_parameter": 0.73, "slope_cm-1_per_GPa": 4.7, "kinetic_energy_and_motion": "O 54%, Al 46%"}, {"frequency_cm-1": 587, "symmetry": "E2", "allowed_in": "Raman", "gruneisen_parameter": 0.9, "slope_cm-1_per_GPa": 6.1, "kinetic_energy_and_motion": "O 59%, Al 41%; stretches Al–O"}, {"frequency_cm-1": 604, "symmetry": "A", "allowed_in": "Raman and infrared", "gruneisen_parameter": 0.76, "slope_cm-1_per_GPa": 5.3, "kinetic_energy_and_motion": "Al 67%, O 33%; stretches Al–O"}, {"frequency_cm-1": 606, "symmetry": "B", "allowed_in": "neither Raman nor infrared", "gruneisen_parameter": 0.74, "slope_cm-1_per_GPa": 5.2, "kinetic_energy_and_motion": "Al 50%, O 50%"}, {"frequency_cm-1": 627, "symmetry": "E2", "allowed_in": "Raman", "gruneisen_parameter": 0.72, "slope_cm-1_per_GPa": 5.2, "kinetic_energy_and_motion": "Al 77%, O 23%; stretches Al–O"}, {"frequency_cm-1": 635, "symmetry": "E1", "allowed_in": "Raman and infrared", "gruneisen_parameter": 0.73, "slope_cm-1_per_GPa": 5.4, "kinetic_energy_and_motion": "Al 66%, O 34%; stretches Al–O"}, {"frequency_cm-1": 656, "symmetry": "E1", "allowed_in": "Raman and infrared", "gruneisen_parameter": 0.82, "slope_cm-1_per_GPa": 6.2, "kinetic_energy_and_motion": "Al 63%, O 37%; stretches Al–O"}, {"frequency_cm-1": 672, "symmetry": "E2", "allowed_in": "Raman", "gruneisen_parameter": 0.84, "slope_cm-1_per_GPa": 6.5, "kinetic_energy_and_motion": "Al 63%, O 37%; stretches Al–O"}, {"frequency_cm-1": 697, "symmetry": "A", "allowed_in": "Raman and infrared", "gruneisen_parameter": 0.61, "slope_cm-1_per_GPa": 4.9, "kinetic_energy_and_motion": "Al 66%, O 34%; stretches Al–O"}, {"frequency_cm-1": 701, "symmetry": "B", "allowed_in": "neither Raman nor infrared", "gruneisen_parameter": 0.74, "slope_cm-1_per_GPa": 5.9, "kinetic_energy_and_motion": "Al 59%, O 41%; stretches Al–O"}, {"frequency_cm-1": 741, "symmetry": "A", "allowed_in": "Raman and infrared", "gruneisen_parameter": 0.8, "slope_cm-1_per_GPa": 6.8, "kinetic_energy_and_motion": "Al 58%, O 42%; stretches Al–O"}, {"frequency_cm-1": 760, "symmetry": "B", "allowed_in": "neither Raman nor infrared", "gruneisen_parameter": 0.74, "slope_cm-1_per_GPa": 6.5, "kinetic_energy_and_motion": "Al 61%, O 39%; stretches Al–O"}, {"frequency_cm-1": 784, "symmetry": "A", "allowed_in": "Raman and infrared", "gruneisen_parameter": 0.51, "slope_cm-1_per_GPa": 4.6, "kinetic_energy_and_motion": "O 86%; stretches Al–O"}, {"frequency_cm-1": 808, "symmetry": "B", "allowed_in": "neither Raman nor infrared", "gruneisen_parameter": 0.68, "slope_cm-1_per_GPa": 6.3, "kinetic_energy_and_motion": "O 71%, Al 29%; stretches Al–O"}, {"frequency_cm-1": 809, "symmetry": "E1", "allowed_in": "Raman and infrared", "gruneisen_parameter": 0.53, "slope_cm-1_per_GPa": 5.0, "kinetic_energy_and_motion": "O 73%, Al 27%; stretches Al–O"}, {"frequency_cm-1": 809, "symmetry": "A", "allowed_in": "Raman and infrared", "gruneisen_parameter": 0.66, "slope_cm-1_per_GPa": 6.2, "kinetic_energy_and_motion": "O 70%, Al 29%; stretches Al–O"}, {"frequency_cm-1": 812, "symmetry": "E2", "allowed_in": "Raman", "gruneisen_parameter": 0.76, "slope_cm-1_per_GPa": 7.1, "kinetic_energy_and_motion": "O 73%, Al 27%; stretches Al–O"}, {"frequency_cm-1": 818, "symmetry": "B", "allowed_in": "neither Raman nor infrared", "gruneisen_parameter": 0.64, "slope_cm-1_per_GPa": 6.0, "kinetic_energy_and_motion": "O 71%, Al 29%; stretches Al–O"}, {"frequency_cm-1": 820, "symmetry": "A", "allowed_in": "Raman and infrared", "gruneisen_parameter": 0.65, "slope_cm-1_per_GPa": 6.2, "kinetic_energy_and_motion": "O 71%, Al 29%; stretches Al–O"}, {"frequency_cm-1": 820, "symmetry": "E2", "allowed_in": "Raman", "gruneisen_parameter": 0.58, "slope_cm-1_per_GPa": 5.4, "kinetic_energy_and_motion": "O 72%, Al 28%; stretches Al–O"}, {"frequency_cm-1": 824, "symmetry": "E1", "allowed_in": "Raman and infrared", "gruneisen_parameter": 0.69, "slope_cm-1_per_GPa": 6.5, "kinetic_energy_and_motion": "O 72%, Al 28%; stretches Al–O"}, {"frequency_cm-1": 843, "symmetry": "B", "allowed_in": "neither Raman nor infrared", "gruneisen_parameter": 0.43, "slope_cm-1_per_GPa": 4.2, "kinetic_energy_and_motion": "O 79%, Al 21%; stretches Al–O"}, {"frequency_cm-1": 863, "symmetry": "A", "allowed_in": "Raman and infrared", "gruneisen_parameter": 0.52, "slope_cm-1_per_GPa": 5.2, "kinetic_energy_and_motion": "O 87%; stretches Al–O"}, {"frequency_cm-1": 865, "symmetry": "E2", "allowed_in": "Raman", "gruneisen_parameter": 0.47, "slope_cm-1_per_GPa": 4.7, "kinetic_energy_and_motion": "O 74%, Al 25%; stretches Al–O"}, {"frequency_cm-1": 867, "symmetry": "E1", "allowed_in": "Raman and infrared", "gruneisen_parameter": 0.56, "slope_cm-1_per_GPa": 5.6, "kinetic_energy_and_motion": "O 74%, Al 26%; stretches Al–O"}, {"frequency_cm-1": 891, "symmetry": "E1", "allowed_in": "Raman and infrared", "gruneisen_parameter": 0.49, "slope_cm-1_per_GPa": 5.0, "kinetic_energy_and_motion": "O 82%, Al 18%; stretches Al–O"}, {"frequency_cm-1": 893, "symmetry": "E2", "allowed_in": "Raman", "gruneisen_parameter": 0.48, "slope_cm-1_per_GPa": 4.9, "kinetic_energy_and_motion": "O 82%, Al 18%; stretches Al–O"}, {"frequency_cm-1": 912, "symmetry": "B", "allowed_in": "neither Raman nor infrared", "gruneisen_parameter": 0.46, "slope_cm-1_per_GPa": 4.9, "kinetic_energy_and_motion": "O 79%, Al 21%; stretches Al–O"}], "bulk_modulus_GPa": 87, "percent_change_of_axes_for_1_percent_of_volume": {"a": 0.27, "c": 0.46}}, "structure": {"cell": {"a": 8.905, "c": 8.401}, "sites": [["Sr", "2a", 0, 0, 0], ["Sr", "2b", "1/3", "2/3", 0.0163], ["Sr", "2b", "1/3", "2/3", 0.478], ["Al", "6c", 0.016, 0.3391, 0.3122], ["Al", "6c", 0.0201, 0.3364, 0.7045], ["O", "6c", 0.0935, 0.5514, 0.2397], ["O", "6c", 0.0948, 0.3677, 0.5079], ["O", "6c", 0.1113, 0.231, 0.2202], ["O", "6c", 0.2081, 0.418, 0.8214]], "relaxed_in": "r²SCAN", "starting_structure": "a calculated one from the Materials Project"}, "ground_state": {"method": "r²SCAN", "program": "dft", "energy_above_hull_meV_per_atom": 7, "magnetic_order": "none"}, "notes_on_the_results": {"notes": ["A separate calculation of its harmonic spectrum, by frozen waves, found no imaginary mode at its own wavevectors.", "The remaining notes are on the crystal's structure and ground state.", "The crystal lies 7 meV per atom above another structure of this formula, a measured one (COD 2002284) in space group P2_1."]}, "run_times": {"this_property": ["r²SCAN relaxation in a fixed cell, 5 runs (42 atoms, 5×5×5 k-mesh): from 36 s (3 steps) to 63 s (4 steps) on 16 vCPUs, summing to 3.6 min.", "r²SCAN DFPT Γ-point phonons with their ground state, 3 runs (42 atoms, 3×3×3 k-mesh): 2.6 to 3.1 min each on 16 vCPUs (AMD EPYC), summing to 8.7 min.", "Together these used 3.3 vCPU-hours."]}}